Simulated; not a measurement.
{"formula": "Sr2Ir5B4", "space_group": "Fmmm", "property": "electric field gradients and quadrupole couplings", "method": {"name": "r²SCAN", "program": "dft", "known_error": "These runs use's own PAW data, which differ from the ground state's."}, "notes": ["The gradients are for atoms at rest. Vzz is the tensor's principal value of largest size. A coupling is the size of eQVzz/h, for the isotope's tabulated quadrupole moment Q (Stone, IAEA, INDC(NDS)-0833, 2021). A site's number counts its element's sites in the structure's order.", "Spin–orbit coupling is left out, which can move the gradients at and beside Ir. In our tests it moved some heavy elements' by next to nothing, and Bi's in Bi₂Se₃ by over half."], "caution": "Some of these results are doubtful; see the notes after them.", "values": {"sites": {"Sr": {"Vzz_1e21_V_per_m2": -8.26, "asymmetry": 1.0, "isotope": "87Sr", "quadrupole_coupling_size_MHz": 60.9, "highest_NQR_line_MHz": 9.29}, "Ir1": {"Vzz_1e21_V_per_m2": -28.8, "asymmetry": 0.85, "Vzz_axis": "along c", "isotope": "191Ir", "quadrupole_coupling_size_MHz": 569, "highest_NQR_line_MHz": 316}, "Ir2": {"Vzz_1e21_V_per_m2": 18.1, "asymmetry": 0.53, "Vzz_axis": "at 78° to its shortest bond (to B)", "isotope": "191Ir", "quadrupole_coupling_size_MHz": 357, "highest_NQR_line_MHz": 187}, "Ir3": {"Vzz_1e21_V_per_m2": 31.4, "asymmetry": 0.06, "Vzz_axis": "along b", "isotope": "191Ir", "quadrupole_coupling_size_MHz": 619, "highest_NQR_line_MHz": 310}, "B": {"Vzz_1e21_V_per_m2": 0.76, "asymmetry": 0.68, "isotope": "11B", "quadrupole_coupling_size_MHz": 0.746, "highest_NQR_line_MHz": 0.401}}}, "structure": {"cell": {"a": 5.563, "b": 10.104, "c": 11.3}, "sites": [["Sr", "8i", 0, 0, 0.3577], ["Ir", "4a", 0, 0, 0], ["Ir", "8e", 0.25, 0.25, 0], ["Ir", "8f", 0.25, 0.25, 0.25], ["B", "16m", 0, 0.1622, 0.1296]], "relaxed_in": "r²SCAN", "starting_structure": "a calculated one, made by putting other elements into a structure from the Materials Project or the Crystallography Open Database and relaxing it with the learned potential PET-OMat"}, "ground_state": {"method": "r²SCAN", "program": "dft", "energy_above_hull_meV_per_atom": 13, "magnetic_order": "none"}, "notes_on_the_results": {"notes": ["By Löwdin's projections in the DFT code, Ir1's d orbitals hold 7.87 electrons, and dxy + dx²−y² − (dxz + dyz)/2 − dz² is +0.02, with z along the axis of Vzz; Ir2's d orbitals hold 7.89 electrons, and dxy + dx²−y² − (dxz + dyz)/2 − dz² is −0.34, with z along the axis of Vzz; Ir3's d orbitals hold 7.84 electrons, and dxy + dx²−y² − (dxz + dyz)/2 − dz² is −0.39, with z along the axis of Vzz. These counts move charge from anions to cations, so they compare only between sites with like neighbours, and to about 0.03 electron. A positive imbalance makes Vzz more positive, but uneven p orbitals, which aren't counted, often outweigh it.", "The gradient at Ir1, Ir2 and Ir3 is less sure than the known error says.", "At Sr and B, a coarser mesh of k-points may change the gradient by up to a quarter, or by 0.04 × 10²¹ V/m² where it is small.", "Where the asymmetry is near 1, Vzz's sign and axis say little."]}, "run_times": {"this_property": ["r²SCAN single point with electric field gradients (11 atoms, 1,372 k-points): 76 s on 4 vCPUs (Intel Xeon).", "r²SCAN single point with electric field gradients on a coarser k-mesh as a check (11 atoms, 640 k-points): 45 s on 4 vCPUs (Intel Xeon).", "r²SCAN single point (11 atoms, 640 k-points): 13 s on 16 vCPUs (AMD EPYC).", "Together these used 12 vCPU-minutes."]}}